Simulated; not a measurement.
{"formula": "Sr2Pd6GaP", "space_group": "R-3m", "property": "relaxed structure and formation energy", "method": {"name": "r²SCAN", "program": "dft", "known_error": "On alloys and other crystals with few anions or none in our tests, it missed measured formation enthalpies by 0.05 eV per atom and volumes by 1.5% on average. Its competing phases and elements may have used any of our builds. Put on one zero, their energies agreed within 0.13 meV per atom in nine of ten, but about one magnetic run in fifty ended in another state."}, "notes": ["A learned potential took the relaxation's first steps, and DFT finished it. No distortion of lower symmetry was looked for, except any that an order of spins or orbitals brings, so the crystal may be unstable against one.", "The hull is built from a list of measured and predicted phases of these elements, in the same method. Most of those were relaxed by a learned potential and then loosely by DFT, which in a few left the potential's cell as it was.", "In our tests the cohesive energies of 22 transition metals missed by 0.4 eV per atom on average, and a compound carries its elements' errors in proportion.", "Our list of phases has no other structure of this formula, so none was compared."], "caution": "Some of these results are doubtful; see the notes after them.", "structure": {"cell": {"a": 6.385, "c": 17.276}, "sites": [["Sr", "6c", 0, 0, 0.2783], ["Pd", "18h", 0.1431, 0.8569, 0.1114], ["Ga", "3a", 0, 0, 0], ["P", "3b", 0, 0, 0.5]], "relaxed_in": "r²SCAN", "before_relaxation": {"source": "a calculated one from the Alexandria database", "space_group": "R-3m", "cell": {"a": 6.43, "c": 17.476}, "sites": [["Sr", "6c", 0, 0, 0.277], ["Pd", "18h", 0.1439, 0.8561, 0.1109], ["Ga", "3a", 0, 0, 0], ["P", "3b", 0, 0, 0.5]]}}, "values": {"formation_energy_eV_per_atom": -0.751, "energy_above_hull_meV_per_atom": 38, "cohesive_energy_eV_per_atom": 4.19, "band_gap_eV": 0.0, "states_at_fermi_level_per_eV_per_atom": 0.07, "unenhanced_sommerfeld_coefficient_mJ_per_K2_per_mol_of_atoms": 0.17, "density_g_per_cm3": 7.47, "volume_Å3_per_atom": 20.33, "magnetic_order": "none", "dimensions_of_bonding": 3, "is_polar": false, "nearest_neighbours_Å": {"Pd–P": 2.31, "Pd–Ga": 2.49, "Sr–Pd": 3.29}, "neighbours": {"Sr": "12 Pd (3 at 3.29, 6 at 3.35 and 3 at 3.56 Å), 3 Ga at 3.81 Å and 3 Sr at 4.15 Å", "Pd": "1 P at 2.31 Å, 1 Ga at 2.49 Å, 4 Pd (2 at 2.74 and 2 at 2.84 Å) and 4 Sr (1 at 3.29, 2 at 3.35 and 1 at 3.56 Å)", "Ga": "6 Pd at 2.49 Å", "P": "6 Pd at 2.31 Å"}, "lowest_mixture_of_other_formulas": [{"formula": "SrPd3P", "space_group": "I4_1md", "share_of_atoms": 0.5, "formation_energy_eV_per_atom": -0.86, "structure_is_from": "OQMD"}, {"formula": "Sr3Pd7Ga2", "space_group": "R-3m", "share_of_atoms": 0.4, "formation_energy_eV_per_atom": -0.737, "structure_is_by_analogy": true}, {"formula": "Pd2Ga", "space_group": "Pnma", "share_of_atoms": 0.1, "formation_energy_eV_per_atom": -0.645, "structure_is_from": "the Materials Project"}], "energy_above_that_mixture_meV_per_atom": 38}, "notes_on_the_results": {"notes": ["The states at the Fermi level are averaged over about 0.1 eV. Its bands overlap so little that this average may be what gives it most of them, so they and the Sommerfeld coefficient are only rough.", "The formation energy is relative to fcc Sr (ferromagnetic in r²SCAN, unlike the real metal; the moments lower that metal by about 8 meV per Sr atom), fcc Pd (ferromagnetic in r²SCAN, unlike the real metal; the moments lower that metal by about 10 meV per Pd atom), α-Ga and black P (measured enthalpies usually start from red P or else from white P, which lies higher).", "No lower state came from starting with parallel spins.", "Any gap is under 0.05 eV, as the valence and conduction bands touch or nearly do.", "Its bands, in r²SCAN, touch or overlap only slightly, and that functional can close a real gap."]}, "run_times": {"relaxation_and_ground_state": ["The learned potential PET-MAD, first guess at the structure, which DFT may not use (10 atoms): 9 s on 4 vCPUs (Intel Xeon).", "r²SCAN single point, 5 runs (10 atoms): from 10 s (196 k-points, light settings) to 19 s (448 k-points) on 4 vCPUs (AMD EPYC), summing to 79 s.", "r²SCAN relaxation (10 atoms, 6×6×6 k-mesh, 6 steps): 11 s on 16 vCPUs (AMD EPYC).", "r²SCAN single point with band energies, 2 runs (10 atoms, 6×6×6 k-mesh): 10 s (bands at 163 k-points) and 16 s (bands at 420 k-points) on 16 vCPUs (AMD EPYC).", "r²SCAN single point with band energies, 2 runs (10 atoms, 6×6×6 k-mesh): 14 s (bands at 11 k-points) and 20 s (bands at 46 k-points) on 4 vCPUs (AMD EPYC).", "Together these used 18 vCPU-minutes."]}}